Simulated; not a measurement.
{"step": "Mo((CH3)3CN)2Cl2* → Mo((CH3)3CN)2Cl* + Cl*", "covered_by": "CH3*, 10 in the cell, or 5.7 a nm²", "face": "Mo(110)", "about": "Part of a network of reactions for the thermal atomic layer deposition of Mo on itself. The slab was cut from the crystal at rev-vdW-DF2's lattice (a = 3.149 Å), and is 6.7 Å thick, with its lowest 50% of atoms held. In rev-vdW-DF2's tests of this slab with Cl, CO and an adatom, a finer k-mesh than the energies' moved an energy of adsorption by up to 0.03 eV (1.5%), a wider cell (where the site was the same) by 0.02 eV (0.8%), and more held layers by 0.02 eV (0.9%), where the percentages are of those energies' mean size. ", "method": "Plane-wave PAW DFT in our DFT code. rev-vdW-DF2 made the structures and vibrations, from starts that learned potentials proposed, and r²SCAN+rVV10, optB88-vdW and RPBE are single points on those structures. optB88-vdW is close kin to rev-vdW-DF2, so their agreement shows little. RPBE has no dispersion, so it binds large fragments too weakly, to the slab and to each other. A star marks what is adsorbed. Energies are electronic, with no zero-point energy unless they say so. PET-MAD ran with D3 dispersion. The slab is Mo100, with its lowest 50 atoms held, in a cell of 1.75 nm² by 25 Å, with a dipole correction. Its k-mesh is 2×2 shifted for structures and 3×3 for energies, which are extrapolated from a Gaussian smearing of 0.2 eV. Each energy had a search for lower electronic states. rev-vdW-DF2's also tested for a magnet, and the other methods have spin only where it found one. In a bond or a structure the slab's atoms are marked (s) and the layer's (l), and z is from the slab's highest atom under the layer alone. Atoms count as bonded within 1.22 times the sum of their covalent radii plus 0.1 Å, and hollows of different stacking aren't told apart. Wavenumbers are with the slab held still, so by the reduced mass the stretch of a bond to one of its atoms is too low, by up to about half where that atom is much the lighter. The layer is held still too, so the stretch of a heavy atom's bond to one of its light atoms can be several times too low. The layer's copies are spectators, and whatever the equation names is added to them. Every structure has that same count, which stay whole on the slab but are arranged anew, and its energy is taken against the layer alone, as its own search arranged it, which needn't be the lowest way. What is added can squeeze the spectators into the rest of a small cell, which can cost more than on a wide face at this coverage. Only a metal atom that is added, bare or in a complex, may bond to spectators, and not if one of its ligands is their like. Any other bond to one counts as another species, and so as another step. Whether such a layer would form, or last at a process's temperature, isn't tested here. Each reactant and product is at its lowest found, in a cell of its own with the whole layer. But Mo((CH3)3CN)2Cl2* was sought by landing the free molecule, so a lower form may lie behind a barrier. A path may pass through such a form, and the values still count from the given one.", "the_layer_alone_in_rev-vdW-DF2": {"copies_by_their_bonds": {"C to 3 Mo; H to 1 Mo": 10}}, "search": "The learned potential PET-MAD began 18 scans and 40 guesses with the bonds half made, tried tops in 64 further arrangements of the spectators, and refined the lowest. DFT tried 3 of its lowest paths, and a lower one may exist. Moves between sites, of the spectators too, are taken to be faster than the step.", "known_errors": ["Against 15 barriers of small molecules on Ru, Rh, Ir and NiAl, derived from measurements (three are those of functionals that match molecular beams, one of them RPBE), the mean absolute error was 0.41 eV (46% of the mean size) in rev-vdW-DF2, 0.50 (55%) in r²SCAN+rVV10, 0.35 (39%) in optB88-vdW and 0.16 (18%) in RPBE. On average rev-vdW-DF2 put the 7 from the gas 0.56 eV (77%) too low, the 5 splittings on the surface 0.29 eV (31%) too low and the 3 recombinations 0.28 eV (22%) too high. In rev-vdW-DF2, 29 differences between them of over 0.2 eV (0.87 on average) were 58% off, and 86% had the right sign. So rev-vdW-DF2 missed our pass mark (0.2 eV and 25%, with differences under 50% off and 85% right in sign). RPBE met it. Trends between faces are barely tested. No measured case had a halogen, a precursor or a large ligand, or was on Mo or a silicide.", "In all 26 whole reactions that were checked against tabulated enthalpies (of metal halides, carbonyls and RuO₄), all four methods put the way from the gaseous precursor to the film too far uphill, by a mean 1.6 to 1.9 eV a molecule (47% to 57% of the mean size). Their spread doesn't show this error, and how it's shared among the steps is unknown.", "That check is of clean faces. Among spectators only two values were checked, water's binding among O on Ru and CO's barrier to burning among O on Rh (with 0.44 of a layer, against the measured 0.5), and the mean absolute error was 0.18 eV (20% of the mean size) in rev-vdW-DF2, 0.33 (37%) in r²SCAN+rVV10, 0.18 (21%) in optB88-vdW and 0.27 (30%) in RPBE. These are too few for a pass.", "A lower arrangement may exist. A fragment that is no step's reactant has seldom had such a start.", "Of 161 random states and tops on covered faces, a search twice as long from another seed found one lower by over 0.1 eV for 29 (18%), by 1.12 eV at most, and only a higher one for 25. It found one for 1 of the 2 that had none.", "In 14 random cases with no spin in the narrower cells, VASP's r²SCAN+rVV10 gave the saddles' heights over their two ends within 0.008 eV of this program's on average (1.0% of their mean size), and 0.04 eV at worst."], "outcome": "The top is a saddle that was converged on DFT's forces, with a negative curvature along its mode. DFT relaxations from its two sides gave the structures before and after it. Those could stop at 0.05 eV/Å, so either may be a shelf and no true minimum.", "top_above_the_reactants_eV": {"covered": {"rev-vdW-DF2": 0.22, "r²SCAN+rVV10": 0.24, "optB88-vdW": 0.22, "RPBE": 0.25, "range": "0.03 eV, 13% of their mean size (0.02 eV without RPBE)"}, "clean": {"rev-vdW-DF2": 0.11, "r²SCAN+rVV10": 0.06, "optB88-vdW": 0.23, "RPBE": 0.56}}, "top_above_the_free_molecule_eV": {"covered": {"rev-vdW-DF2": -2.25, "r²SCAN+rVV10": -2.69, "optB88-vdW": -2.58, "RPBE": 1.69, "range": "4.38 eV, 190% of their mean size (0.44 eV without RPBE)", "signs": "differ, but only by RPBE's"}, "clean": {"rev-vdW-DF2": -5.42, "r²SCAN+rVV10": -6.06, "optB88-vdW": -5.31, "RPBE": -1.76}}, "rise_of_the_top_from_the_clean_face_eV": {"rev-vdW-DF2": 3.17, "r²SCAN+rVV10": 3.37, "optB88-vdW": 2.73, "RPBE": 3.45, "range": "0.72 eV, 23% of their mean size (0.64 eV without RPBE)", "signs": "agree"}, "entrance": "PET-MAD pressed the molecule through the layer onto the slab and lifted it off in several ways, and DFT relaxed only the highest point of the lowest one or two, with the height of its centre held and springs that keep its bonds from stretching far, which can raise it. A point whose layer then moved by over 0.8 Å is passed over, so the easiest way in may be lower. It lay 4.0 Å from the slab, and at -0.32 eV against the free molecule in rev-vdW-DF2. So no clear barrier over the gas was seen, but the potential may hide one further in.", "rates": {"about": "By transition-state theory, at kT/h over the highest in free energy of the top and the two sides, with no tunnelling, diffusion or count of equivalent paths. Where two fragments meet, a constant is per site, and is to be multiplied by both coverages. The adsorbate's atoms vibrate harmonically on a rigid slab, with imaginary modes and those under 50 cm⁻¹ raised to that, which understates the entropy of what is loosely bound. They leave out the layer's own vibrations and the entropy of its arrangements. The products apart have no energy here, so no rise to them is counted.", "°C": [200, 300, 400], "forward": {"rev-vdW-DF2_zero_point_change_to_the_top_eV": -0.01, "rev-vdW-DF2_prefactor_over_the_top_at_300_°C_per_s": "1.6e+12", "log10_rate_constant_per_s": {"rev-vdW-DF2": [10.0, 10.4, 10.7], "r²SCAN+rVV10": [9.7, 10.2, 10.5], "optB88-vdW": [10.0, 10.4, 10.6], "RPBE": [9.7, 10.1, 10.4], "range": [0.3, 0.3, 0.3], "range_without_RPBE": [0.3, 0.2, 0.2]}}, "from_the_gas": {"about": "Of an ideal gas that is trapped at every collision, and then either leaves or takes this step, on 15 sites a nm². It assumes a free way to where the path begins, which may be a ready hole in the layer, so the real chance may be orders of magnitude lower.", "collisions_per_site_and_s_at_10_Pa": [4600.0, 4200.0, 3900.0], "log10_chance_per_collision_if_the_way_in_is_free": {"rev-vdW-DF2": [0.0, 0.0, 0.0], "r²SCAN+rVV10": [0.0, 0.0, 0.0], "optB88-vdW": [0.0, 0.0, 0.0], "RPBE": [-27.8, -24.6, -22.3], "range": [27.8, 24.6, 22.3], "range_without_RPBE": [0.0, 0.0, 0.0]}}}, "in_rev-vdW-DF2": {"apart": {"Mo((CH3)3CN)2Cl2*": "Mo to 3 Mo; N to 1 Mo (×2); Cl to 3 Mo"}, "along_the_path": {"before": {"eV_against_the_top_on_the_structures_mesh": -0.04, "parting_Mo1–Cl30_Å": 2.77, "bonded": "Mo to 3 Mo; N to 1 Mo (×2); Cl to 2 Mo (×2)"}, "top": {"eV_against_the_top_on_the_structures_mesh": 0.0, "parting_Mo1–Cl30_Å": 3.38, "bonded": "Mo to 3 Mo; N to 1 Mo (×2); Cl to 2 Mo (×2)"}, "after": {"eV_against_the_top_on_the_structures_mesh": -0.26, "parting_Mo1–Cl30_Å": 4.38, "bonded": "Mo to 3 Mo; N to 1 Mo (×2); Cl to 3 Mo; Cl to 1 Mo"}}, "at_the_top": {"bonds_to_the_slab_Å": {"Mo1–Mo(s)": [2.62, 2.65, 2.67], "N15–Mo(s)": [2.05], "N29–Mo(s)": [2.02], "Cl30–Mo(s)": [2.5, 2.61], "Cl31–Mo(s)": [2.67, 2.87]}, "own_bonds_Å": {"C2–C6": 1.53, "C6–C7": 1.54, "C6–C11": 1.53, "Mo1–N15": 1.93, "C6–N15": 1.49, "C16–C20": 1.54, "C20–C21": 1.53, "C20–C25": 1.53, "Mo1–N29": 1.95, "C20–N29": 1.47, "Mo1–Cl31": 2.44}, "bader_charge_e": -1.81, "bader_charges_e": {"Mo1": 1.08, "C2": 0.02, "C6": 0.34, "C7": 0.0, "C11": 0.03, "N15": -1.12, "C16": 0.01, "C20": 0.36, "C21": -0.01, "C25": 0.02, "N29": -1.15, "Cl30": -0.63, "Cl31": -0.62}, "work_function_eV": {"the_layer_alone": 3.5, "with_it": 3.45}, "wavenumbers_cm-1": "30 64 83 85 107 116 122 124 130 139 151 168 187 198 201 218 228 248 255 266 282 286 307 311 335 344 364 377 383 407 414 485 497 504 522 606 650 772 783 884 888 892 903 909 925 930 967 988 999 1004 1014 1146 1151 1190 1191 1196 1198 1291 1330 1335 1336 1355 1366 1399 1413 1419 1420 1429 1431 1435 1441 1446 1450 1459 1465 2714 2883 2902 2940 2940 2953 2954 2972 2975 3004 3011 3016 3017 3018 3023 3026 3033 3065", "to_the_nearest_spectators_Å": ["H26–H(l) 2.00", "H3–H(l) 2.03", "H4–H(l) 2.05"], "structure_Å": "Mo1 0.00 0.00 2.14; C2 -1.02 -3.69 3.93; H3 -2.08 -3.41 3.87; H4 -0.81 -4.48 3.19; H5 -0.84 -4.12 4.93; C6 -0.11 -2.47 3.73; C7 -0.62 -1.38 4.70; H8 -0.46 -1.69 5.74; H9 -0.06 -0.43 4.57; H10 -1.69 -1.18 4.54; C11 1.32 -2.87 4.12; H12 1.99 -2.00 4.09; H13 1.71 -3.64 3.44; H14 1.33 -3.28 5.14; N15 -0.12 -1.91 2.34; C16 1.74 1.58 4.56; H17 0.81 2.14 4.38; H18 2.32 2.14 5.32; H19 1.50 0.60 5.00; C20 2.56 1.43 3.27; C21 3.07 2.81 2.88; H22 3.76 2.71 2.00; H23 2.24 3.49 2.64; H24 3.68 3.25 3.68; C25 3.75 0.51 3.56; H26 4.31 0.31 2.62; H27 4.44 0.96 4.29; H28 3.41 -0.46 3.95; N29 1.75 0.86 2.18; Cl30 -0.49 3.34 2.15; Cl31 -2.39 0.45 2.30; Mo(s) 1.60 0.79 0.17; Mo(s) -0.21 -1.92 0.30; Mo(s) -1.20 0.69 -0.08; Mo(s) 0.67 3.33 -0.07; Mo(s) -2.10 3.39 0.09; Mo(s) -3.87 0.73 -0.14; H(l) 5.92 1.48 2.48; H(l) -2.47 -4.14 2.02; H(l) 0.80 -4.95 2.01"}}, "notes": ["On the clean face, the Mo–Cl distance is already 3.14 Å in the minimum before the saddle, which is past what counts as a bond. ", "In RPBE the reactant lies above the free molecule at this structure, so barriers and rates from that state mean little there."], "doubts": ["Some of these results are doubtful; see the notes after them."], "notes_on_the_results": {"doubts": ["In Mo((CH3)3CN)2Cl2* one Mo–Cl bond is 2.96 Å, against another's 2.36, so that ligand has nearly left.", "In rev-vdW-DF2 1 of 5 starts of Mo((CH3)3CN)2Cl2* on the clean face didn't stay as they were. The lowest of those became Mo((CH3)3CN)2Cl* + Cl*, 0.01 eV below the given state, which may be short-lived.", "On PET-MAD 58 of 112 starts of Mo((CH3)3CN)2Cl2* on the clean face broke up, so it may split as it lands. Its state is only the lowest that stayed whole.", "On a rigid slab the saddle has no imaginary mode, so its lowest one is left out of the rates."]}, "run_times": ["a search for a fragment's layers with the learned potential PET-MAD (188 atoms): 8,677 s on 16 vCPUs (Intel Xeon).", "anneals by molecular dynamics, and relaxations with a learned potential, and not DFT (140 atoms): 128 s on one shared H100.", "relaxations with a learned potential, and not DFT (140 atoms): 3 s on one shared H100.", "rev-vdW-DF2 relaxation of a slab in our DFT code, 4 runs (140 atoms): 132 to 286 s each on 16 vCPUs (AMD EPYC, Intel Xeon).", "rev-vdW-DF2 single point on a slab in our DFT code, with a search for lower electronic states, 3 runs (140 atoms): 81 to 1,208 s each on 16 vCPUs (AMD EPYC, Intel Xeon).", "a search for a fragment's poses with the learned potential PET-MAD (131 atoms): 2,173 s on 16 vCPUs (AMD EPYC).", "a search for a step's saddles with the learned potential PET-MAD, 2 runs (131 to 171 atoms): 1,099 to 1,943 s each on 16 vCPUs (AMD EPYC, Intel Xeon).", "a search for a fragment's poses among spectators with the learned potential PET-MAD (171 atoms): 2,178 s on 16 vCPUs (AMD EPYC).", "rev-vdW-DF2 search for a saddle and its ends in our DFT code, with the learned potential PET-MAD choosing the steps (171 atoms): 2,215 s on 16 vCPUs (AMD EPYC).", "r²SCAN+rVV10 single point on a slab in our DFT code, with a search for lower electronic states, 2 runs (140 to 171 atoms): 352 to 563 s each on 16 vCPUs (AMD EPYC, Intel Xeon).", "optB88-vdW single point on a slab in our DFT code, with a search for lower electronic states, 2 runs (140 to 171 atoms): 108 to 138 s each on 16 vCPUs (AMD EPYC).", "RPBE single point on a slab in our DFT code, with a search for lower electronic states, 2 runs (140 to 171 atoms): 157 to 197 s each on 16 vCPUs (AMD EPYC, Intel Xeon).", "a run of our DFT code that needed more memory (171 atoms): 569 s on 16 vCPUs (Intel Xeon).", "rev-vdW-DF2 single point on a slab in our DFT code, with a search for lower electronic states (171 atoms): 412 s on 32 vCPUs (AMD EPYC).", "rev-vdW-DF2 force constants of an adsorbate by finite differences in our DFT code, 6 runs (171 atoms): 1,022 to 2,697 s each on 16 vCPUs (AMD EPYC, Intel Xeon)."]}